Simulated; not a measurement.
{"formula": "Cs3Sn4Br12", "space_group": "Im-3m", "property": "relaxed structure and formation energy", "method": {"name": "r²SCAN+rVV10", "program": "dft"}, "notes": ["A learned potential took the relaxation's first steps, and DFT finished it. No distortion of lower symmetry was looked for, except any that an order of spins or orbitals brings, so the crystal may be unstable against one.", "The values with spin–orbit coupling rest on a further run, with no atom moved. All the others leave it out.", "The hull is built from a list of measured and predicted phases of these elements, in the same method. Most of those were relaxed by a learned potential and then loosely by DFT, which in a few left the potential's cell as it was.", "The states at the Fermi level are averaged over about 0.1 eV.", "The formation energy is relative to bcc Cs, grey Sn and solid Br₂.", "Our list of phases has no other structure of this formula, so none was compared."], "caution": "Some of these results are doubtful; see the notes after them.", "values": {"formation_energy_eV_per_atom": -1.222, "energy_above_hull_meV_per_atom": 48, "cohesive_energy_eV_per_atom": 3.01, "band_gap_eV": 0.0, "states_at_fermi_level_per_eV_per_atom": 0.13, "unenhanced_sommerfeld_coefficient_mJ_per_K2_per_mol_of_atoms": 0.3, "density_g_per_cm3": 4.13, "volume_Å3_per_atom": 38.73, "magnetic_order": "none", "formation_energy_with_spin_orbit_eV_per_atom": -1.214, "band_gap_with_spin_orbit_eV": 0.0, "states_at_fermi_level_with_spin_orbit_per_eV_per_atom": 0.13, "dimensions_of_bonding": 3, "is_polar": false, "nearest_neighbours_Å": {"Sn–Br": 2.84, "Cs–Br": 3.95}, "neighbours": {"Cs": "12 Br (4 at 3.95 and 8 at 4.02 Å) [CsBr₁₂ cuboctahedron]", "Sn": "6 Br at 2.84 Å [SnBr₆ octahedron]", "Br": "2 Sn at 2.84 Å (177° apart) and 3 Cs (1 at 3.95 and 2 at 4.02 Å)"}, "lowest_mixture_of_other_formulas": [{"formula": "CsSn2Br5", "space_group": "I4/mcm", "share_of_atoms": 0.722, "formation_energy_eV_per_atom": -1.18, "structure_is_from": "the Materials Project"}, {"formula": "Cs2SnBr6", "space_group": "Fm-3m", "share_of_atoms": 0.237, "formation_energy_eV_per_atom": -1.459, "structure_is_from": "the Materials Project"}, {"formula": "Cs4SnBr6", "space_group": "R-3c", "share_of_atoms": 0.041, "formation_energy_eV_per_atom": -1.741, "structure_is_by_analogy": true}], "energy_above_that_mixture_meV_per_atom": 48}, "structure": {"cell": {"a": 11.375}, "sites": [["Cs", "6b", 0, 0.5, 0.5], ["Sn", "8c", 0.25, 0.25, 0.25], ["Br", "24h", 0, 0.2547, 0.2547]], "relaxed_in": "r²SCAN+rVV10", "before_relaxation": {"source": "a calculated one from the Alexandria database", "space_group": "Im-3", "cell": {"a": 11.586}, "sites": [["Cs", "6b", 0, 0.5, 0.5], ["Sn", "8c", 0.25, 0.25, 0.25], ["Br", "24g", 0, 0.2511, 0.2582]]}}, "notes_on_the_results": {"notes": ["The crystal's relaxation began in space group Im-3 with 19 atoms in the primitive cell, and ended within 0.03 Å of the higher symmetry of space group Im-3m.", "Through its 6 Br, Sn shares corners with 6 Sn (Sn–Br–Sn 177°). That count leaves out Cs.", "The relaxed crystal is itself among the listed phases, one from Alexandria.", "No moments survive from a start with parallel spins.", "In our runs, under 1% of the halogen-rich crystals that began from a measured structure were metals without moments. So the real crystal may distort, split its valences or take moments, and have a gap, though HSE06 seldom opened one in such a metal's own structure."], "on_the_method": {"known_error": "On compounds with a large volume per atom in our tests, it missed measured formation enthalpies by 0.06 eV per atom and volumes by 1.7% on average. Its competing phases and elements may have used any of our builds. Put on one zero, their energies agreed within 0.13 meV per atom in nine of ten, but about one magnetic run in fifty ended in another state."}}, "run_times": {"relaxation_and_ground_state": ["The learned potential PET-MAD, first guess at the structure, which DFT may not use (19 atoms): 9 s on 4 vCPUs (AMD EPYC).", "r²SCAN+rVV10 single point, 3 runs (19 atoms, 3×3×3 k-mesh): from 10 s (light settings) to 21 s (spin-polarised) on 4 vCPUs (Intel Xeon), summing to 42 s.", "r²SCAN+rVV10 relaxation, 2 runs (19 atoms): 8 s (5×5×5 k-mesh, 2 steps) and 36 s (4×4×4 k-mesh, 4 steps) on 16 vCPUs (Intel Xeon).", "r²SCAN+rVV10 single point with band energies (19 atoms, 4×4×4 k-mesh, bands at 23 k-points): 11 s on 16 vCPUs (Intel Xeon).", "r²SCAN+rVV10 single point with density of states (19 atoms, 3×3×3 k-mesh, 6×6×6 k-mesh for the density of states): 9 s on 16 vCPUs (Intel Xeon).", "r²SCAN+rVV10+SOC single point with density of states (19 atoms, 3×3×3 k-mesh, 6×6×6 k-mesh for the density of states): 29 s on 16 vCPUs (Intel Xeon).", "Together these used 28 vCPU-minutes."]}}